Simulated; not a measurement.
{"formula": "LaSb5O12", "space_group": "R-3m", "property": "elastic stiffness", "method": {"name": "r²SCAN, from the stresses under strains of about 1% with the atoms relaxed, at 0 K", "program": "dft", "known_error": "In our tests of r²SCAN on semiconductors and insulators without moments, the bulk modulus was typically 6% from the measured one (167 crystals), and the shear modulus 4%, mostly too high (57)."}, "notes": ["The constants are the independent ones, in Voigt's notation, with x along a and y in the plane of a and b.", "The first three moduli are a polycrystal's, as Hill's means of Reuss's and Voigt's bounds, and they give the sound speeds and the Debye temperature. The hydrostatic bulk modulus is a single crystal's, in the limit of zero pressure. The minimum conductivity is Cahill's estimate of what vibrations alone would carry in the same solid fully disordered, at high temperature, and isn't the crystal's.", "An elastically stable crystal can still have unstable vibrations.", "The values leave out spin–orbit coupling.", "The remaining notes are on the crystal's structure and ground state.", "The gap in r²SCAN is typically 20 to 30% too narrow, by our tests."], "values": {"bulk_modulus_GPa": 95.1, "shear_modulus_GPa": 61.5, "young_modulus_GPa": 152, "poisson_ratio": 0.23, "elastically_stable": true, "elastic_constants_GPa": {"C11": 229, "C12": 65.7, "C13": 44.7, "C33": 128, "C44": 47.2, "C14": 1.0}, "density_g_per_cm3": 6.12, "hydrostatic_bulk_modulus_GPa": 90.6, "bulk_modulus_bounds_GPa": [90.6, 99.6], "shear_modulus_bounds_GPa": [59.1, 64.0], "universal_anisotropy_index": 0.51, "bulk_over_shear_modulus": 1.55, "young_moduli_along_x_y_z_GPa": [202, 202, 114], "linear_compressibilities_along_x_y_z_per_TPa": [2.46, 2.46, 6.11], "longitudinal_sound_speed_km_per_s": 5.38, "transverse_sound_speed_km_per_s": 3.17, "mean_sound_speed_km_per_s": 3.52, "debye_temperature_K": 432, "minimum_lattice_thermal_conductivity_W_per_m_K": 1.1}, "structure": {"cell": {"a": 7.307, "c": 16.551}, "sites": [["La", "3a", 0, 0, 0], ["Sb", "6c", 0, 0, 0.3476], ["Sb", "9d", 0.5, 0, 0.5], ["O", "18h", 0.1247, 0.8753, 0.1338], ["O", "18h", 0.1317, 0.8683, 0.7167]], "relaxed_in": "r²SCAN", "starting_structure": "a measured one from the Crystallography Open Database"}, "ground_state": {"method": "r²SCAN", "program": "dft", "energy_above_hull_meV_per_atom": 0, "magnetic_order": "none"}, "run_times": {"this_property": ["r²SCAN relaxation in a fixed cell for the elastic constants, 5 runs (18 atoms, 80 k-points): from 7 s (1 step) to 36 s (5 steps) on 16 vCPUs (AMD EPYC), summing to 2.1 min."]}}